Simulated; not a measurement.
{"step": "O–H → bare O + H on a nearby anion", "site": "a dangling bond on O, backed by one Si", "place": "3.8 Å into the amorphous SiO₂ from interface 1, Si(001) under SiO₂", "stack": "SiO₂ on Si(001)", "series": ["the step X–H → bare X + H on a nearby anion (X is the site's own atom), at the dangling bonds in a stack of SiO₂ on Si(001)"], "model": "The clean cell has 258 atoms and is 12.2 × 12.2 Å in the plane. It repeats 18 Å of Si and 12 Å of amorphous SiO₂, with no vacuum. In the plane the Si has r²SCAN's lattice constant (a = 5.444 Å). The film is one small, fully bonded network of about 2.3 g/cm³, which stands in for the glass. The channel's atoms with one, two and three bonds to O number 2, 6 and 2 at interface 1, and 4, 5 and 2 at interface 2. The cell is one of 48 networks that were annealed by switching bonds under a model of springs, with six H atoms on chosen sorts of site. The learned potential PET-MAD relaxed the lowest, and r²SCAN chose among eight for a low energy, a clean gap, a small field in the channel and a usual density. The cell was aged until 47 anneals and pushes with PET-MAD proposed nothing that r²SCAN put 0.01 eV lower. r²SCAN then relaxed its atoms and its period. A real interface has many local structures, and this is only one.", "method": "Plane-wave PAW DFT in our DFT code, with waves that fade out about a cutoff of 510 eV and end at 561, the one k-point (¼, ¼, ¼) and 0.01 eV of Gaussian smearing. A model of springs sketched routes for this step, with its possible partners and the sides from which they meet. A learned potential followed those, and proposed 3 routes. The meta-GGA r²SCAN took a single point at each one's top, and relaxed the ends of the lowest 2, with all atoms free in a fixed lattice. It ran a climbing-image nudged elastic band of five inner images on 2 of them, and the one with about the lowest top is given, with a preference for the named bonds and for low ends. The screened hybrid HSE06 then relaxed that route's ends and band again. The values in the double range-separated hybrid HISS are single points on HSE06's structures. The values in the GGA RPBE are single points on r²SCAN's structures. The periodic images of each stage's fitted dipole are removed by this study's own model of layered dielectrics. Every functional's start, top and end were solved with a search for lower electronic states. This is one step at one site of one model, and another mechanism can be lower. The energies have no vibrations, tunnelling or temperature.", "known_errors": "Against 10 measured activation energies of H₂'s reaction with dangling bonds and of the H's loss, with zero-point terms, HSE06 was 0.35 eV off on average (16% of their size). That missed our marks, but beat predicting no change between like cases. The others' mean misses were: HISS 0.36 eV (17%), r²SCAN 0.39 eV (18%). At the Si and Ge of a channel, its barriers counted from H₂ in the gas were on average 0.33 eV too low (21%), and its energies to free an H atom 0.48 eV too high (18%). Some of the measured barriers count from H₂ dissolved in the oxide, which could move that first error by 0.1 eV (6%) either way. Those are all in Si, SiGe, SiC or SiO₂, and no other material's, passivant's or step's energy was checked. In 162 cases drawn at random, a wider search from another seed found a top over 0.1 eV lower in r²SCAN for 11, by up to 1.05 eV (65% of its barrier). In 124 cases, VASP's r²SCAN barrier on the same structures differed by 0.01 eV on average (0.9%).", "conventions": "The reaction energy is the end's less the start's. Each is this route's own local minimum, with the reactants or the products side by side, and their lowest form can lie well under it. Atoms keep their numbers in the clean stack, but for added ones and the site's own H, which follow those, and z runs across the layers. Each near atom is given in one periodic image, so a bond may cross the cell's edge. An IAO charge is an atom's charge in our DFT code's intrinsic atomic orbitals.", "bonds_in_HSE06": {"broken": ["O140–H259"], "formed": ["O225–H259"]}, "barrier_eV": {"HSE06": 2.6, "HISS": 2.75, "r²SCAN": 2.58, "RPBE": 2.44}, "reverse_barrier_eV": {"HSE06": 0.25, "HISS": 0.27, "r²SCAN": 0.29, "RPBE": 0.34}, "reaction_energy_eV": {"HSE06": 2.35, "HISS": 2.48, "r²SCAN": 2.28, "RPBE": 2.1}, "agreement_of_the_functionals": {"spread_of_the_barrier": "0.31 eV, or 12% of HSE06's barrier", "all_give_the_reaction_energy_one_sign": true}, "paths": {"HSE06": {"distance_along_it_angstrom": [0.0, 0.97, 1.34, 2.09, 2.82, 3.38, 4.08], "uncorrected_energy_eV": [0.0, -0.02, 0.02, 0.61, 2.6, 2.42, 2.36], "lengths_angstrom": {"O140–H259": [0.96, 0.96, 0.96, 0.97, 1.58, 2.26, 2.5], "O225–H259": [2.95, 2.72, 2.6, 1.9, 1.08, 0.98, 0.98]}}, "r²SCAN": {"distance_along_it_angstrom": [0.0, 0.62, 1.2, 1.92, 2.58, 3.27, 3.82], "uncorrected_energy_eV": [0.0, -0.01, 0.05, 0.78, 2.58, 2.34, 2.29], "lengths_angstrom": {"O140–H259": [0.96, 0.96, 0.97, 0.98, 1.59, 2.38, 2.51], "O225–H259": [2.89, 2.73, 2.54, 1.81, 1.09, 0.98, 0.99]}}}, "hydrogen's_vibrations_in_r²SCAN": {"moving_atoms_with_all_others_held": ["H259"], "harmonic_modes_per_cm": {"start": [189, 762, 3751], "top": ["642i", 876, 2200], "end": [604, 1181, 3234]}, "zero_point_energy_to_add_eV": {"barrier": {"H": -0.101, "D": -0.071}, "reverse_barrier": {"H": -0.12, "D": -0.085}, "reaction_energy": {"H": 0.02, "D": 0.014}}}, "rates": {"about": "Estimates as (kT/h) exp(−barrier/kT), with any zero-point term above, and with no entropy or tunnelling. They are for atoms that already lie as at that end, so the supply of a reactant isn't in them. A barrier under 0.15 eV has none, nor has a path with no top between its ends, or an end that is held or that lies over a dip. The isotope ratio is from the harmonic partition functions of the modes above. An error of 0.1 eV is a factor of 18 at 125 °C, and of 6 at 400 °C.", "forward at 125 °C": {"log10_per_second": {"HSE06": -18.7, "HISS": -20.6, "r²SCAN": -18.5, "RPBE": -16.7}, "spread_in_decades": 3.9, "rate_over_that_with_D_for_every_moving_H": 3.1}, "forward at 400 °C": {"log10_per_second": {"HSE06": -5.6, "HISS": -6.7, "r²SCAN": -5.4, "RPBE": -4.4}, "spread_in_decades": 2.3, "rate_over_that_with_D_for_every_moving_H": 2.2}, "reverse at 125 °C": {"log10_per_second": {"HISS": 11.0, "r²SCAN": 10.8, "RPBE": 10.1}, "spread_in_decades": 0.9, "rate_over_that_with_D_for_every_moving_H": 3.0}, "reverse at 400 °C": {"log10_per_second": {"HISS": 12.0, "r²SCAN": 11.9, "RPBE": 11.5}, "spread_in_decades": 0.5, "rate_over_that_with_D_for_every_moving_H": 2.1}}, "electrons_in_HSE06": {"gap of Si, eV": 1.13, "start": {"iao_charges": {"H259": 0.42, "O140": -0.85, "O225": -0.92}}, "top": {"iao_charges": {"H259": 0.43, "O140": -1.0, "O225": -0.81}, "localised orbitals over the valence edge of Si": [{"eV": -2.63, "spin": "both", "filling": 1.0, "largest_shares": {"O140": 0.49}}, {"eV": -2.38, "spin": "both", "filling": 1.0, "largest_shares": {"O140": 0.4}}]}, "end": {"iao_charges": {"H259": 0.44, "O140": -1.01, "O225": -0.76}, "localised orbitals over the valence edge of Si": [{"eV": -1.88, "spin": "both", "filling": 1.0, "largest_shares": {"O140": 0.47}}, {"eV": -1.88, "spin": "both", "filling": 1.0, "largest_shares": {"O140": 0.29}}]}}, "ends_in_HSE06": {"start": [{"atom": "H259", "bonds_angstrom": {"O140": 0.956}}, {"atom": "O140", "bonds_angstrom": {"H259": 0.956, "Si165": 1.613}, "bond_angles_degrees": [120.3]}, {"atom": "O225", "bonds_angstrom": {"Si158": 1.6, "Si165": 1.608}, "bond_angles_degrees": [145.4]}], "end": [{"atom": "H259", "bonds_angstrom": {"O225": 0.984}}, {"atom": "O140", "bonds_angstrom": {"Si165": 1.522}}, {"atom": "O225", "bonds_angstrom": {"H259": 0.984, "Si158": 1.7, "Si165": 1.831}, "bond_angles_degrees": [101.2, 116.3, 139.3]}]}, "near_atoms_in_HSE06_angstrom": {"start": {"H259": [0.55, 1.45, 1.13], "O225": [-0.98, -0.78, -0.04], "O140": [0.36, 0.73, 1.73], "Si165": [-0.89, -0.25, 1.47], "O251": [2.3, -0.56, -0.15], "Si158": [-1.88, -0.84, -1.36], "O183": [1.63, 1.21, -2.08], "O243": [-2.29, 0.48, 1.81], "O197": [-2.27, 0.64, -1.86], "O200": [-0.7, -1.54, 2.42], "O189": [-1.02, -1.44, -2.59], "Si131": [2.7, 0.08, -1.59], "Si149": [3.24, -0.86, 1.14], "O238": [-3.21, -1.72, -1.18], "O193": [2.55, -1.98, 2.08], "H139": [0.68, 3.8, 0.39], "O252": [3.6, 0.48, 1.95], "O241": [2.73, 2.88, 1.48], "Si142": [-0.37, -1.91, 3.95], "Si138": [2.02, 4.19, 0.84], "O212": [-0.31, -0.56, 4.81], "Si167": [3.78, 2.03, 2.36]}, "top, those over 0.1 Å from the start": {"H259": [0.0, 0.0, 0.0], "O225": [-0.84, -0.68, -0.08], "O140": [0.41, 0.71, 1.35], "Si165": [-0.83, -0.17, 1.62], "O238": [-3.14, -1.68, -1.02]}, "end, those over 0.1 Å from the start": {"H259": [0.23, -0.67, -0.29], "O225": [-0.72, -0.7, -0.04], "O140": [0.65, 0.63, 1.8], "Si165": [-0.66, -0.13, 1.69], "O251": [2.22, -0.61, -0.21], "O243": [-2.14, 0.53, 1.78], "O200": [-0.8, -1.58, 2.44], "Si149": [3.13, -0.86, 1.14], "O238": [-3.11, -1.65, -0.92], "H139": [0.71, 3.7, 0.38], "O241": [2.89, 2.95, 1.45]}}, "other_routes_in_r²SCAN": ["Its top lies 0.52 eV under the given one's, and in it O140–Si149 also forms."], "run_times": ["r²SCAN relaxation in our DFT code (258 atoms): 66 s on 16 vCPUs (AMD EPYC).", "r²SCAN single point with a search for lower states in our DFT code, 4 runs (258 atoms): 119 to 318 s each on 16 vCPUs (AMD EPYC, AMD EPYC 9755, Intel Xeon).", "sketches of the reaction's routes from a model of springs: 3 s on 2 vCPUs (Intel Xeon).", "searches for saddles and their ends with a learned potential, and not DFT (258 atoms): 19 s on one shared H100.", "r²SCAN single point in our DFT code, 3 runs (258 atoms): 35 to 70 s each on 16 vCPUs (AMD EPYC).", "r²SCAN relaxation of a reaction's end in our DFT code, 4 runs (258 atoms): 91 to 271 s each on 16 vCPUs (AMD EPYC, Intel Xeon).", "r²SCAN elastic band in our DFT code, 2 runs (258 atoms): 704 to 2,250 s each on 16 vCPUs (AMD EPYC, AMD EPYC 9755).", "HSE06 relaxation in our DFT code (258 atoms): 20 s on one H100.", "HSE06 single point with a search for lower states in our DFT code (258 atoms): 34 s on one H200.", "HSE06 relaxation of a reaction's end in our DFT code, 2 runs (258 atoms): 427 to 1,494 s each on 16 vCPUs (Intel Xeon).", "HSE06 elastic band in our DFT code (258 atoms): 1,778 s on 32 vCPUs (AMD EPYC).", "HSE06 single point with a search for lower states in our DFT code, 3 runs (258 atoms): 34 to 35 s each on one H100.", "HISS single point with a search for lower states in our DFT code, 3 runs (258 atoms): 48 to 51 s each on one H100.", "HISS single point with a search for lower states in our DFT code (258 atoms): 60 s on one H200.", "RPBE single point with a search for lower states in our DFT code, 4 runs (258 atoms): 65 to 135 s each on 16 vCPUs (AMD EPYC, Intel Xeon, Intel Xeon 6975P-C).", "r²SCAN displacements of hydrogen in our DFT code, 3 runs (258 atoms): 155 to 308 s each on 16 vCPUs (AMD EPYC, Intel Xeon)."]}